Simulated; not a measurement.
{"formula": "Mg3HgS4", "space_group": "Pmn2_1", "property": "Raman spectrum", "method": {"name": "harmonic modes at Γ, from force constants, Born charges and Raman tensors by perturbation theory in r²SCAN, with Placzek's formula for a powder's areas at 532 nm and 300 K, off resonance", "program": "The DFT code, with our own scripts for the modes, their symmetries and their areas", "known_error": "In our tests on 40 insulators, half of 110 measured Raman lines were met within 1.4%, and nine in ten within 7%; the line of largest area was the one that is measured strongest in 8 of 10 crystals (whose spectra we took from memory), and no efficiency was set against a measured one."}, "notes": ["Strongest means of largest area. Widths aren't calculated, and a narrow line may stand taller.", "Only a few kinds of bond are examined in naming a mode's motion, so it may also stretch others.", "Stability away from Γ wasn't calculated.", "The values leave out spin–orbit coupling.", "The remaining notes are on the crystal's structure and ground state.", "The gap in r²SCAN is typically 20 to 30% too narrow, by our tests."], "caution": "Some of these results are doubtful; see the notes after them.", "values": {"lines_allowed_by_symmetry": 45, "strongest_line_cm-1": 264, "strongest_line_percent_of_area": 31, "strongest_line_efficiency_1e-9_per_cm_per_sr": 190, "total_efficiency_1e-9_per_cm_per_sr": 600, "lines": [{"frequency_cm-1": 37, "symmetry": "A2", "area_percent_of_strongest": null, "kinetic_energy_and_motion": "Hg 87%"}, {"frequency_cm-1": 39, "symmetry": "A1", "area_percent_of_strongest": null, "kinetic_energy_and_motion": "Hg 89%"}, {"frequency_cm-1": 46, "symmetry": "B2", "area_percent_of_strongest": null, "kinetic_energy_and_motion": "Hg 92%"}, {"frequency_cm-1": 63, "symmetry": "B1", "area_percent_of_strongest": 24, "kinetic_energy_and_motion": "Hg 41%, S 33%, Mg 26%"}, {"frequency_cm-1": 70, "symmetry": "A1", "area_percent_of_strongest": 45, "kinetic_energy_and_motion": "Hg 45%, S 31%, Mg 25%"}, {"frequency_cm-1": 74, "symmetry": "B2", "area_percent_of_strongest": 21, "kinetic_energy_and_motion": "Hg 44%, S 31%, Mg 25%"}, {"frequency_cm-1": 82, "symmetry": "A2", "area_percent_of_strongest": 16, "kinetic_energy_and_motion": "S 56%, Mg 44%"}, {"frequency_cm-1": 99, "symmetry": "A1", "area_percent_of_strongest": 19, "kinetic_energy_and_motion": "S 53%, Mg 43%"}, {"frequency_cm-1": 115, "symmetry": "A2", "area_percent_of_strongest": "<1", "kinetic_energy_and_motion": "S 52%, Mg 48%"}, {"frequency_cm-1": 122, "symmetry": "B2", "area_percent_of_strongest": 5, "kinetic_energy_and_motion": "S 52%, Mg 48%"}, {"frequency_cm-1": 123, "symmetry": "B1", "area_percent_of_strongest": 2, "kinetic_energy_and_motion": "S 52%, Mg 48%"}, {"frequency_cm-1": 142, "symmetry": "A2", "area_percent_of_strongest": "<1", "kinetic_energy_and_motion": "S 51%, Mg 44%"}, {"frequency_cm-1": 152, "symmetry": "B1", "area_percent_of_strongest": "<1", "kinetic_energy_and_motion": "Mg 51%, S 47%"}, {"frequency_cm-1": 157, "symmetry": "A1", "area_percent_of_strongest": 4, "kinetic_energy_and_motion": "S 50%, Mg 49%"}, {"frequency_cm-1": 187, "symmetry": "A2", "area_percent_of_strongest": 6, "kinetic_energy_and_motion": "S 50%, Mg 45%"}, {"frequency_cm-1": 198, "symmetry": "B2", "area_percent_of_strongest": 1, "kinetic_energy_and_motion": "S 69%, Mg 29%"}, {"frequency_cm-1": 207, "symmetry": "B2", "area_percent_of_strongest": 2, "kinetic_energy_and_motion": "S 68%, Mg 27%"}, {"frequency_cm-1": 213, "symmetry": "B1", "area_percent_of_strongest": 1, "kinetic_energy_and_motion": "S 68%, Mg 25%; stretches Hg–S"}, {"frequency_cm-1": 222, "symmetry": "A1", "area_percent_of_strongest": 8, "kinetic_energy_and_motion": "S 73%, Mg 20%; stretches Hg–S"}, {"frequency_cm-1": 235, "symmetry": "A1", "area_percent_of_strongest": 24, "kinetic_energy_and_motion": "S 76%, Mg 19%; stretches Hg–S"}, {"frequency_cm-1": 237, "symmetry": "B2", "area_percent_of_strongest": 2, "kinetic_energy_and_motion": "S 70%, Mg 28%; stretches Hg–S"}, {"frequency_cm-1": 238, "symmetry": "A2", "area_percent_of_strongest": "<1", "kinetic_energy_and_motion": "S 90%; stretches Hg–S"}, {"frequency_cm-1": 258, "symmetry": "B2", "area_percent_of_strongest": 11, "kinetic_energy_and_motion": "S 88%; stretches Hg–S"}, {"frequency_cm-1": 264, "symmetry": "A1", "area_percent_of_strongest": 100, "kinetic_energy_and_motion": "S 99%; stretches Hg–S"}, {"frequency_cm-1": 271, "symmetry": "B1", "area_percent_of_strongest": "<1", "kinetic_energy_and_motion": "S 99%"}, {"frequency_cm-1": 274, "symmetry": "B2", "area_percent_of_strongest": "<1", "kinetic_energy_and_motion": "S 77%, Mg 22%"}, {"frequency_cm-1": 277, "symmetry": "A1", "area_percent_of_strongest": 17, "kinetic_energy_and_motion": "S 89%"}, {"frequency_cm-1": 303, "symmetry": "B1", "area_percent_of_strongest": "<1", "kinetic_energy_and_motion": "Mg 78%, S 22%; stretches Mg–S"}, {"frequency_cm-1": 304, "symmetry": "A1", "area_percent_of_strongest": "<1", "kinetic_energy_and_motion": "Mg 84%, S 16%; stretches Mg–S"}, {"frequency_cm-1": 317, "symmetry": "A1", "area_percent_of_strongest": "<1", "kinetic_energy_and_motion": "Mg 73%, S 26%; stretches Mg–S"}, {"frequency_cm-1": 329, "symmetry": "B2", "area_percent_of_strongest": "<1", "kinetic_energy_and_motion": "Mg 59%, S 41%; stretches Mg–S"}, {"frequency_cm-1": 333, "symmetry": "A2", "area_percent_of_strongest": "<1", "kinetic_energy_and_motion": "Mg 54%, S 46%; stretches Mg–S"}, {"frequency_cm-1": 336, "symmetry": "B2", "area_percent_of_strongest": 2, "kinetic_energy_and_motion": "Mg 54%, S 46%; stretches Mg–S"}, {"frequency_cm-1": 337, "symmetry": "A2", "area_percent_of_strongest": "<1", "kinetic_energy_and_motion": "Mg 54%, S 46%; stretches Mg–S"}, {"frequency_cm-1": 338, "symmetry": "A1", "area_percent_of_strongest": "<1", "kinetic_energy_and_motion": "Mg 51%, S 49%; stretches Mg–S"}, {"frequency_cm-1": 339, "symmetry": "B1", "area_percent_of_strongest": 2, "kinetic_energy_and_motion": "S 54%, Mg 46%; stretches Mg–S"}, {"frequency_cm-1": 340, "symmetry": "A2", "area_percent_of_strongest": 1, "kinetic_energy_and_motion": "Mg 54%, S 46%; stretches Mg–S"}, {"frequency_cm-1": 340, "symmetry": "B1", "area_percent_of_strongest": 1, "kinetic_energy_and_motion": "Mg 52%, S 48%; stretches Mg–S"}, {"frequency_cm-1": 340, "symmetry": "B2", "area_percent_of_strongest": "<1", "kinetic_energy_and_motion": "Mg 60%, S 39%; stretches Mg–S"}, {"frequency_cm-1": 342, "symmetry": "A1", "area_percent_of_strongest": 2, "kinetic_energy_and_motion": "S 53%, Mg 47%; stretches Mg–S"}, {"frequency_cm-1": 344, "symmetry": "B1", "area_percent_of_strongest": "<1", "kinetic_energy_and_motion": "Mg 55%, S 45%; stretches Mg–S"}, {"frequency_cm-1": 345, "symmetry": "B2", "area_percent_of_strongest": "<1", "kinetic_energy_and_motion": "Mg 60%, S 40%; stretches Mg–S"}, {"frequency_cm-1": 346, "symmetry": "A2", "area_percent_of_strongest": "<1", "kinetic_energy_and_motion": "S 53%, Mg 47%; stretches Mg–S"}, {"frequency_cm-1": 348, "symmetry": "A1", "area_percent_of_strongest": "<1", "kinetic_energy_and_motion": "Mg 55%, S 45%; stretches Mg–S"}, {"frequency_cm-1": 357, "symmetry": "B2", "area_percent_of_strongest": "<1", "kinetic_energy_and_motion": "Mg 60%, S 40%; stretches Mg–S"}], "optical_modes_by_where_symmetry_allows_them": {"Raman": "10A2", "Raman and infrared": "13A1 + 9B1 + 13B2"}, "mean_electronic_permittivity": 4.52}, "structure": {"cell": {"a": 8.114, "b": 7.025, "c": 6.585}, "sites": [["Mg", "2a", 0, 0.1684, 0], ["Mg", "4b", 0.2501, 0.6662, 0.0005], ["Hg", "2a", 0, 0.8333, 0.4975], ["S", "2a", 0, 0.1791, 0.6277], ["S", "2a", 0, 0.8351, 0.1064], ["S", "4b", 0.2413, 0.3389, 0.1282]], "relaxed_in": "r²SCAN", "starting_structure": "a calculated one from the Alexandria database"}, "ground_state": {"method": "r²SCAN", "program": "dft", "energy_above_hull_meV_per_atom": 29, "magnetic_order": "none"}, "notes_on_the_results": {"notes": ["Its lines under 50 cm⁻¹ aren't counted among the strongest, in the shares or in the efficiencies. They lie close to the laser's own line, and their areas go nearly as the inverse square of an unsure frequency. As calculated, and in percent of the strongest line above 50 cm⁻¹, those areas are 40 at 37, 43 at 39 and under 1 at 46 cm⁻¹.", "In the vibration at 264 cm⁻¹, with the largest move of an atom taken as 0.1 Å, the first-order changes of length include +0.01 to +0.07 Å for Mg–S (2.44 to 2.45 Å long) and −0.10 to −0.06 Å for Hg–S (2.57 to 2.58 Å long).", "With a least direct gap of only 2.67 eV in r²SCAN, the Raman strengths are rough, and in our test a gap of 1.2 eV gave ZnO the wrong strongest line. They grow fast as a gap narrows, so any error in the gap shows in them, and a laser of 2.33 eV that is near the real gap, or above it, gives other strengths, by resonance.", "Polar modes are given at their transverse frequencies, with only the Raman area that is scattered within about 15 cm⁻¹ of those. Their longitudinal and oblique waves scatter at other frequencies, up to 413 cm⁻¹, and are left out of the lines, the total and the shares."]}, "run_times": {"this_property": ["r²SCAN DFPT Γ-point phonons, permittivity and Born charges with their ground state (16 atoms, 48 k-points, further k-points of its own for the field's response): 66 s on 16 vCPUs (AMD EPYC).", "r²SCAN DFPT Raman tensors and χ⁽²⁾ with their ground state (16 atoms, 48 k-points, 100-point k-mesh for the density and further k-points of its own for the field's response): 2.7 min on 16 vCPUs (AMD EPYC).", "Together these used 61 vCPU-minutes."]}}